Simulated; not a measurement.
{"series": "Loss of tBu from M(tBu)Cl2 as a radical, in the gas", "what_changes": "the central atom, M", "about": "These values are gathered from the members' own records, and the series may have further members that aren't given here. A pair of members is compared in the methods that have both. The methods disagree on it if two put it in opposite orders, each by more than any stated margin, and it's otherwise too close to tell if one is within that margin. Signs are counted likewise. A percentage is null where the mean size is within the margin. Agreement between methods doesn't show that they're right.", "quantities": [{"quantity": "the reaction's enthalpy at 298 K, in kJ/mol", "methods_and_checks": [{"for": ["Sc(tBu)Cl2", "Y(tBu)Cl2", "La(tBu)Cl2"], "about": "Single points, in Gaussian bases, on PBE0-D3(BJ) structures, with shared vibrational and spin–orbit terms. CCSD(T) is in a triple-zeta basis, with MP2's correction to quadruple zeta. A member may never have been made. The check that follows covers only the members that are marked as within it. On 30 measured transition metals' bond enthalpies (nearly all to F, Cl or methyl, and none of them to Zr or Hf), ωB97M-V is off by a mean of 18 kJ/mol (4.8%), and passes the marks that were set beforehand."}, {"for": ["B(tBu)Cl2", "Al(tBu)Cl2", "Ga(tBu)Cl2", "In(tBu)Cl2", "P(tBu)Cl2", "As(tBu)Cl2", "Sb(tBu)Cl2", "Bi(tBu)Cl2"], "about": "Single points, in Gaussian bases, on PBE0-D3(BJ) structures, with shared vibrational and spin–orbit terms. CCSD(T) is in a triple-zeta basis, with MP2's correction to quadruple zeta. A member may never have been made. The check that follows covers only the members that are marked as within it. On 36 measured main-group bond enthalpies (nearly all to H, halogens or alkyls, and none of them to Ga or In), ωB97M-V is off by a mean of 10 kJ/mol (3.1%), and passes the marks that were set beforehand."}], "members": [{"member": "Sc(tBu)Cl2", "ωB97M-V": 245.5, "PBE0-D3(BJ)": 240.6, "r²SCAN-D4": 235.6, "ωB97M(2)": 255.0, "CCSD(T)": 267.8}, {"member": "Y(tBu)Cl2", "ωB97M-V": 248.1, "PBE0-D3(BJ)": 232.0, "r²SCAN-D4": 224.1, "ωB97M(2)": 241.6, "CCSD(T)": 250.7}, {"member": "La(tBu)Cl2", "ωB97M-V": 255.4, "PBE0-D3(BJ)": 236.9, "r²SCAN-D4": 226.7, "ωB97M(2)": 248.7, "CCSD(T)": 249.8}, {"member": "B(tBu)Cl2", "ωB97M-V": 410.1, "PBE0-D3(BJ)": 380.9, "r²SCAN-D4": 358.6, "ωB97M(2)": 412.7, "CCSD(T)": 405.9}, {"member": "Al(tBu)Cl2", "ωB97M-V": 301.8, "PBE0-D3(BJ)": 274.0, "r²SCAN-D4": 258.9, "ωB97M(2)": 301.0, "CCSD(T)": 298.5}, {"member": "Ga(tBu)Cl2", "ωB97M-V": 270.6, "PBE0-D3(BJ)": 255.4, "r²SCAN-D4": 242.3, "ωB97M(2)": 281.4, "CCSD(T)": 285.0}, {"member": "In(tBu)Cl2", "ωB97M-V": 219.7, "PBE0-D3(BJ)": 202.5, "r²SCAN-D4": 188.8, "ωB97M(2)": 227.5, "CCSD(T)": 228.0}, {"member": "P(tBu)Cl2", "note": "It's within the check.", "ωB97M-V": 274.5, "PBE0-D3(BJ)": 254.0, "r²SCAN-D4": 235.7, "ωB97M(2)": 283.0, "CCSD(T)": 276.8}, {"member": "As(tBu)Cl2", "note": "It's within the check.", "ωB97M-V": 240.2, "PBE0-D3(BJ)": 228.4, "r²SCAN-D4": 212.4, "ωB97M(2)": 254.5, "CCSD(T)": 251.4}, {"member": "Sb(tBu)Cl2", "note": "It's within the check.", "ωB97M-V": 218.4, "PBE0-D3(BJ)": 208.2, "r²SCAN-D4": 191.8, "ωB97M(2)": 231.8, "CCSD(T)": 230.4}, {"member": "Bi(tBu)Cl2", "ωB97M-V": 185.7, "PBE0-D3(BJ)": 178.8, "r²SCAN-D4": 164.0, "ωB97M(2)": 199.5, "CCSD(T)": 200.6}], "agreement": {"margin": 4.0, "all methods": {"on_each_member's_sign": {"agree": 11, "disagree": 0}, "on_each_pair's_order": {"agree": 46, "disagree": 3, "too_close_to_tell": 6}}, "PBE0-D3(BJ) against ωB97M-V": {"on_each_member's_sign": {"agree": 11, "disagree": 0}, "on_each_pair's_order": {"agree": 50, "disagree": 0, "too_close_to_tell": 5}, "mean_difference": -16.2, "mean_absolute_difference_as_percent_of_the_mean_size": 6.2, "mean_absolute_difference_in_changes_between_members_as_percent_of_their_mean_size": 14.9}, "r²SCAN-D4 against ωB97M-V": {"on_each_member's_sign": {"agree": 11, "disagree": 0}, "on_each_pair's_order": {"agree": 49, "disagree": 1, "too_close_to_tell": 5}, "mean_difference": -30.1, "mean_absolute_difference_as_percent_of_the_mean_size": 11.5, "mean_absolute_difference_in_changes_between_members_as_percent_of_their_mean_size": 20.5}, "ωB97M(2) against ωB97M-V": {"on_each_member's_sign": {"agree": 11, "disagree": 0}, "on_each_pair's_order": {"agree": 48, "disagree": 3, "too_close_to_tell": 4}, "mean_difference": 6.06, "mean_absolute_difference_as_percent_of_the_mean_size": 3.3, "mean_absolute_difference_in_changes_between_members_as_percent_of_their_mean_size": 14.6}, "CCSD(T) against ωB97M-V": {"on_each_member's_sign": {"agree": 11, "disagree": 0}, "on_each_pair's_order": {"agree": 48, "disagree": 1, "too_close_to_tell": 6}, "mean_difference": 6.81, "mean_absolute_difference_as_percent_of_the_mean_size": 3.5, "mean_absolute_difference_in_changes_between_members_as_percent_of_their_mean_size": 17.6}}}, {"quantity": "the length of the bond that breaks, in Å", "methods_and_checks": ["Relaxed in PBE0-D3(BJ), in the DFT code. On 33 measured gas-phase bond lengths, PBE0-D3(BJ) is off by a mean of 0.009 Å (0.5%), and passes the marks that were set beforehand."], "members": [{"member": "Sc(tBu)Cl2", "PBE0-D3(BJ)": 2.123}, {"member": "Y(tBu)Cl2", "PBE0-D3(BJ)": 2.288}, {"member": "La(tBu)Cl2", "PBE0-D3(BJ)": 2.388}, {"member": "B(tBu)Cl2", "PBE0-D3(BJ)": 1.572}, {"member": "Al(tBu)Cl2", "PBE0-D3(BJ)": 1.959}, {"member": "Ga(tBu)Cl2", "PBE0-D3(BJ)": 1.971}, {"member": "In(tBu)Cl2", "PBE0-D3(BJ)": 2.181}, {"member": "P(tBu)Cl2", "PBE0-D3(BJ)": 1.865}, {"member": "As(tBu)Cl2", "PBE0-D3(BJ)": 1.994}, {"member": "Sb(tBu)Cl2", "PBE0-D3(BJ)": 2.187}, {"member": "Bi(tBu)Cl2", "PBE0-D3(BJ)": 2.282}]}]}